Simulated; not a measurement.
{"material": "amorphous In₅₆Si₂₆Ga₁₀W₈ oxide", "family": "amorphous oxide semiconductors", "design": {"base": "In", "second": "W", "second_percent": 8, "third": "Si", "third_percent": 26, "fourth": "Ga", "fourth_percent": 10}, "nominal_atomic_percent": {"Ga": 3.64, "In": 20.36, "O": 63.64, "Si": 9.45, "W": 2.91}, "method": "One cell of this glass, which learned potentials quenched from the melt and DFT then relaxed. One cell's values scatter about the glass's. Springs kept the hot anions from pairing. So fast a quench leaves more disorder than a real glass has, and the composition may really crystallise or unmix. VASP then calculated the cells in r²SCAN+rVV10 at one k-point, without spin. A cell counts as relaxed if no force is over 0.15 eV/Å. A learned potential proposes how the ions follow a strain or a field, and directions in which it slides are pinned. That can leave one cell's modulus a fifth too high. The moduli are Voigt's averages, an upper bound. Neighbours are counted within 1.32 times the cation's usual distance to its three nearest anions, and their means are over the cations. The mean bond length averages each kind of bond's median. The formation energy is from the elements' crystals and molecules, whose runs had their own cutoff and k-meshes, with no correction. The electrons' responses are plain r²SCAN's. The spectrum is of independent electrons on a finer mesh, with the empty bands raised by HSE06's shift. Tauc's line is fitted where α is 30,000 to 200,000 per cm, and no gap is given where it ends well below the cells' lowest transitions. The index is at 633 nm, from ε∞ in a finite field, with that spectrum's dispersion.", "check_against_measurements": {"summary": "Against measurements on dense films and bulk glasses of oxides and oxynitrides, this method's mean error, and its root-mean-square error in a change, were: density 1% low and 5% (45 cases); Young's modulus 18% low and 21% (29 cases); index 1% high and 3% (34 cases); dielectric constant κ 3% low and 37% (76 cases); Tauc gap 13% low and 23% (31 cases, and 1 with no value). Over amorphous materials of all sorts, they were 1% high and 2% for 50 bond lengths, and 1% high and 13% for 53 coordination numbers. No formation energy or thermal conductivity was compared.", "properties": {"density": {"bar": "met", "least_change_taken_as_resolved": "12%"}, "Young's modulus": {"bar": "missed, with an error in a change of 21% (23% among films), against a bar of 11% and 64% for predicting no change", "least_change_taken_as_resolved": "26%"}, "refractive index": {"bar": "missed, with an error in a change of 4.1% among films, against a bar of 3.5% and 19% for predicting no change", "least_change_taken_as_resolved": "7%"}, "dielectric constant κ": {"bar": "missed, with an error in a change of 37% (45% among films), against a bar of 15% and 90% for predicting no change", "least_change_taken_as_resolved": "57%"}, "mean bond length": {"bar": "missed, with an error in a change of 2.7% among films, against a bar of 2% and 22% for predicting no change", "least_change_taken_as_resolved": "4%"}, "mean coordination number": {"bar": "missed, with an error in a change of 13% (15% among films), against a bar of 10% and 69% for predicting no change", "least_change_taken_as_resolved": "17%"}}}, "atoms_in_the_cell": {"Ga": 4, "In": 20, "O": 63, "Si": 9, "W": 3}, "density_g_per_cm3": 5.545, "youngs_modulus_gpa": 73.795, "mean_coordination": 5.139, "mean_bond_length_angstrom": 2.005, "formation_energy_ev_per_atom": -2.149, "bulk_modulus_gpa": 68.869, "shear_modulus_gpa": 27.923, "failures": [], "structure_from_the_learned_potential": {"cubic_cell_side_angstrom": 10.962, "positions_angstrom": {"Ga": [[9.978, 10.9, 0.151], [6.328, 4.054, 1.994], [9.241, 7.722, 0.836], [8.167, 1.914, 2.132]], "In": [[7.516, 5.869, 9.329], [6.148, 2.537, 4.591], [4.254, 10.347, 3.624], [4.981, 6.262, 4.29], [9.871, 4.586, 0.441], [10.75, 7.904, 5.318], [2.416, 3.023, 7.854], [1.516, 0.824, 2.833], [7.29, 2.191, 10.189], [6.249, 8.015, 7.144], [9.379, 1.081, 4.827], [10.622, 5.531, 7.746], [1.738, 6.647, 10.63], [5.052, 0.013, 8.884], [0.9, 3.414, 5.141], [4.48, 4.106, 10.065], [2.134, 7.961, 2.897], [7.506, 8.204, 4.059], [2.768, 6.431, 7.604], [4.267, 1.242, 1.113]], "O": [[0.5, 7.119, 3.584], [9.722, 7.059, 6.823], [6.324, 3.998, 6.016], [6.041, 5.963, 7.879], [3.821, 9.722, 9.899], [10.802, 10.386, 1.716], [5.88, 10.173, 7.045], [10.6, 6.61, 0.49], [8.413, 2.782, 3.852], [2.219, 9.938, 3.276], [9.369, 4.998, 9.357], [4.544, 10.075, 1.458], [4.798, 1.154, 5.381], [3.986, 3.393, 1.072], [3.012, 10.346, 5.894], [4.847, 4.246, 3.381], [5.299, 7.898, 0.147], [4.07, 8.161, 7.214], [7.442, 1.026, 5.648], [8.655, 0.255, 2.988], [7.671, 6.766, 0.438], [4.117, 5.535, 6.134], [7.006, 10.664, 9.616], [9.375, 10.469, 8.647], [1.767, 7.949, 6.196], [8.0, 3.545, 1.013], [6.138, 7.414, 2.637], [3.578, 1.294, 3.046], [0.158, 1.842, 3.959], [8.634, 1.126, 0.46], [2.036, 1.148, 0.818], [2.041, 3.74, 3.437], [9.089, 9.252, 10.715], [7.281, 4.961, 3.328], [8.55, 2.105, 8.449], [5.239, 1.675, 10.294], [0.227, 0.82, 9.936], [10.084, 4.678, 2.599], [6.269, 2.145, 2.377], [6.539, 4.064, 9.739], [9.939, 4.26, 5.477], [0.108, 2.958, 0.442], [8.989, 6.597, 4.274], [10.425, 0.816, 6.583], [3.384, 5.79, 9.558], [10.306, 9.838, 4.363], [3.601, 1.067, 7.846], [2.368, 2.819, 9.872], [1.032, 6.774, 8.739], [2.001, 5.137, 1.095], [8.885, 8.647, 2.411], [1.438, 4.659, 6.831], [6.469, 7.039, 5.383], [2.303, 2.04, 5.967], [7.955, 9.334, 5.834], [6.169, 10.028, 4.263], [2.71, 8.161, 0.804], [7.611, 8.154, 8.784], [0.232, 2.707, 8.246], [3.416, 6.253, 2.9], [5.532, 5.413, 0.977], [3.843, 8.283, 4.532], [4.411, 3.76, 7.942]], "Si": [[6.138, 6.918, 1.112], [3.469, 0.916, 6.241], [9.723, 9.977, 2.878], [3.165, 8.719, 5.968], [1.223, 2.06, 10.721], [6.802, 10.496, 5.722], [5.302, 4.754, 6.982], [8.164, 9.585, 9.337], [4.078, 8.988, 0.322]], "W": [[9.006, 4.837, 3.961], [3.146, 4.508, 2.319], [10.092, 1.28, 8.249]]}}, "structure_relaxed_by_dft": {"cubic_cell_side_angstrom": 10.953, "positions_angstrom": {"Ga": [[9.978, 10.879, 0.05], [6.327, 4.047, 1.976], [9.222, 7.691, 0.847], [8.17, 1.903, 2.102]], "In": [[7.525, 5.859, 9.322], [6.138, 2.543, 4.576], [4.236, 10.262, 3.607], [5.006, 6.245, 4.282], [9.872, 4.579, 0.473], [10.703, 7.895, 5.355], [2.414, 3.027, 7.818], [1.527, 0.809, 2.82], [7.274, 2.202, 10.166], [6.206, 8.008, 7.168], [9.372, 1.061, 4.823], [10.589, 5.441, 7.716], [1.746, 6.639, 10.59], [5.015, 0.022, 8.869], [0.902, 3.429, 5.087], [4.458, 4.104, 10.041], [2.092, 7.901, 2.898], [7.513, 8.22, 4.06], [2.738, 6.411, 7.562], [4.326, 1.241, 1.149]], "O": [[0.526, 7.015, 3.687], [9.695, 7.03, 6.874], [6.35, 4.014, 5.997], [6.046, 5.953, 7.873], [3.792, 9.709, 9.881], [10.793, 10.394, 1.65], [5.883, 10.164, 7.046], [10.612, 6.601, 0.516], [8.391, 2.78, 3.835], [2.197, 9.886, 3.213], [9.366, 4.97, 9.376], [4.56, 10.054, 1.451], [4.822, 1.2, 5.43], [4.017, 3.374, 1.065], [3.03, 10.347, 5.839], [4.836, 4.21, 3.394], [5.298, 7.894, 0.134], [4.047, 8.165, 7.227], [7.441, 1.044, 5.643], [8.654, 0.252, 2.965], [7.651, 6.729, 0.454], [4.13, 5.536, 6.118], [6.963, 10.652, 9.605], [9.401, 10.521, 8.799], [1.737, 7.982, 6.227], [7.995, 3.552, 1.014], [6.126, 7.434, 2.637], [3.596, 1.241, 3.081], [0.152, 1.823, 3.952], [8.651, 1.143, 0.413], [2.091, 1.172, 0.815], [2.038, 3.67, 3.367], [9.018, 9.217, 10.748], [7.245, 4.979, 3.332], [8.509, 2.108, 8.406], [5.223, 1.68, 10.265], [0.282, 0.902, 9.899], [10.052, 4.676, 2.635], [6.258, 2.122, 2.337], [6.523, 4.077, 9.749], [9.916, 4.224, 5.506], [0.14, 2.969, 0.507], [8.965, 6.592, 4.311], [10.402, 0.789, 6.61], [3.407, 5.81, 9.516], [10.343, 9.837, 4.321], [3.542, 1.05, 7.834], [2.352, 2.898, 9.849], [1.0, 6.694, 8.718], [2.036, 5.142, 1.066], [8.906, 8.622, 2.43], [1.466, 4.663, 6.768], [6.457, 7.083, 5.386], [2.284, 2.039, 5.93], [8.0, 9.373, 5.814], [6.159, 10.023, 4.274], [2.71, 8.136, 0.804], [7.603, 8.152, 8.773], [0.183, 2.816, 8.201], [3.413, 6.228, 2.923], [5.481, 5.419, 1.005], [3.827, 8.255, 4.544], [4.419, 3.741, 7.916]], "Si": [[6.12, 6.916, 1.114], [3.458, 0.929, 6.216], [9.739, 9.978, 2.837], [3.148, 8.719, 5.973], [1.257, 2.097, 10.734], [6.808, 10.5, 5.726], [5.311, 4.75, 6.97], [8.136, 9.58, 9.36], [4.065, 8.975, 0.315]], "W": [[8.963, 4.825, 3.997], [3.165, 4.492, 2.3], [10.089, 1.341, 8.255]]}}, "run_times": ["melt and quench on the learned potential PET-MAD-S 1.6 (with VASP's single points, to correct its pressure), 6 runs (99 to 102 atoms): 2,897 to 5,956 s each on 16 vCPUs (AMD EPYC, Intel Xeon).", "r²SCAN+rVV10 relaxation in VASP, 6 runs (99 to 102 atoms): 1,031 to 24,313 s each on 16 vCPUs (AMD EPYC).", "r²SCAN response to a field in VASP, 4 runs (99 to 102 atoms): 1,407 to 3,746 s each on 16 vCPUs (AMD EPYC, Intel Xeon).", "r²SCAN+rVV10 force constants in VASP, 4 runs (99 to 102 atoms): 1,131 to 5,657 s each on 16 vCPUs (AMD EPYC).", "r²SCAN+rVV10 elastic constants in VASP, 6 runs (99 to 102 atoms): 2,705 to 4,080 s each on 16 vCPUs (AMD EPYC, Intel Xeon).", "HSE06 levels in VASP, 4 runs (99 to 102 atoms): 278 to 337 s each on 16 vCPUs (AMD EPYC).", "r²SCAN optical spectrum in VASP, 4 runs (99 to 102 atoms): 1,106 to 1,940 s each on 16 vCPUs (AMD EPYC, Intel Xeon)."]}